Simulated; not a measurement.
{"property": "adsorption energy", "adsorbate": "XeF2", "adsorbate_name": "xenon difluoride", "adsorbate_formula": "F2Xe", "surface": "bare anatase TiO₂(101)", "series": ["Adsorption of fluorinating gases on bare anatase TiO₂(101), changing the gas", "Adsorption of XeF2 on bare oxides, changing the oxide"], "definition": "The energy of the slab with one adsorbate, less those of the relaxed clean slab and the free adsorbate, so that a negative one means binding. It has no zero-point, thermal or spin–orbit term.", "method": "Plane-wave PAW DFT, with a dipole correction and Gaussian smearing of 0.01 eV, extrapolated to none. r²SCAN+rVV10 relaxed the slabs at a cutoff of 570 eV with the Γ point. rev-vdW-DF2, RPBE-D3, HSE06-D3 and ωB97M-V are self-consistent single points on those structures, at 510 eV (570 for ωB97M-V). D3 is the dftd3 library's, with zero damping for RPBE and Becke–Johnson damping for HSE06. The free adsorbate is in a box, at Γ. The DFT code's cutoffs are the middle of a smooth edge, and its single points have its search for lower electronic states. The slab's runs have no spin, and that with the adsorbate was tested for a magnetic state.", "slab": "The slab was cut from the bulk crystal, with 4 corrugated layers, of which the lowest is held. Its back is bare and relaxed. Its cell has 96 O and 48 Ti, and one adsorbate on one side, which is 0.86 per nm².", "search": "The learned potential PET-MAD with D3 proposed poses from 80 starts and 24 further moves, and a second search proposed other sites for a product. DFT took a few steps in 13 trials, and went on to relax 6. The search was for the whole molecule, and didn't look for its reactions, whose products may lie much lower. Starts were put in contact, so a barrier may lie between the gas and a structure here.", "known_errors": "Against 25 measured energies of small molecules on bare MgO, TiO₂ and ZnO, r²SCAN+rVV10 passed our check. It missed them by 0.12 eV on average (20% of their mean), always binding too strongly, and changes between like cases by 0.08 eV (23%). The other methods' errors in the energies were 9% in rev-vdW-DF2, 17% in RPBE-D3, 24% in HSE06-D3 and 19% in ωB97M-V. None of those adsorbates had F or Xe, so this case counts as unchecked. In 76 adsorptions of molecules on silicon and, less often, its oxide and nitride, mostly weak ones, the mean differences from our values corrected to CCSD(T) were 8% (0.05 eV) for r²SCAN+rVV10, 10% for rev-vdW-DF2, 12% for ωB97M-V, 15% for RPBE-D3 and 17% for HSE06-D3. In 70 random cases, two searches that were at least as thorough as this one differed by over 0.05 eV in five (by up to 1.2 eV, or about 50%), and in a sixth only one of them found a minimum with the molecule whole. So a lower structure is missed in a few per cent or more. In 25 cases, 1.3 to 2 times the area moved the energy by 0.02 eV on average (1%), and 0.19 at most. In 27 cases on nine crystalline faces, a slab half as thick again moved it by 0.01 eV on average (1%) and 0.08 at most, but on rutile TiO₂(110) the thickness moved it by up to 0.3 eV (12%).", "adsorption_energy_eV": {"r²SCAN+rVV10": -0.85, "rev-vdW-DF2": -0.68, "RPBE-D3": -0.56, "HSE06-D3": -0.85, "ωB97M-V": -0.9}, "agreement": "The 5 functionals agree on the sign. They span 0.34 eV, or 40% of r²SCAN+rVV10's value.", "lower_product_from_another_start": {"about": "So in r²SCAN+rVV10 the whole adsorbate is at best metastable. The barrier to this wasn't calculated and may be high, and other products may lie lower.", "binding": "It is split into Xe (with no bond to the surface) and 2 × F (bonded to the surface's Ti). Within the adsorbate 2 Xe–F bonds opened. Within the slab 1 Ti–O bond opened and 1 O–O bond formed.", "energy_from_the_same_zero_eV": {"r²SCAN+rVV10": -1.88, "rev-vdW-DF2": -1.57, "RPBE-D3": -1.62, "HSE06-D3": -1.84, "ωB97M-V": -2.06}}, "log10_of_the_desorption_rate_per_s": {"about": "Only an estimate, which takes the binding energy for the barrier. Its prefactor of 1e16 per second is assumed, and could be off by two or three powers of ten. Each 0.1 eV of error in the energy is about another, and r²SCAN+rVV10 mostly binds too strongly, so the true rate is probably higher, and may lie outside the range. A reaction may come first.", "150 °C": {"r²SCAN+rVV10": 6, "range_over_the_functionals": [5, 9]}, "300 °C": {"r²SCAN+rVV10": 9, "range_over_the_functionals": [8, 11]}}, "in_r²SCAN+rVV10": {"geometry": {"about": "A bond here is a distance within 0.4 Å of the sum of two covalent radii, or 0.3 Å with H.", "binding": "1 of its F is bonded to 1 Ti of the surface.", "bonds_to_the_surface": {"adsorbate F (which had bonds to 1 Xe) to surface Ti (which had bonds to 5 O)": {"ang": [2.17], "bond_index_ICOBI": [0.2]}}, "height_of_its_lowest_F_over_the_outermost_O_ang": 1.31, "its_most_changed_bonds_free_and_adsorbed_ang": {"Xe–F": [[1.993, 2.074], [1.993, 1.961]]}, "largest_move_in_the_slab_but_for_H_ang": {"Ti": 0.13}, "shortest_distance_to_its_periodic_images_ang": 7.15}, "parts_of_the_energy_eV": {"straining_the_slab": 0.13, "straining_the_adsorbate": 0.06, "joining_the_two_in_those_shapes": -1.04}, "rVV10's_term_within_the_whole_eV": -0.23, "bader_charges_e": {"net_on_the_adsorbate's_atoms": 0.03, "at_its_closest_bonds_before_and_after": {"adsorbate F (which had bonds to 1 Xe)": [-0.6, -0.66], "surface Ti (which had bonds to 5 O)": [2.29, 2.34]}}, "dipole_of_the_free_adsorbate_debye": 0.0, "shift_of_the_vacuum_level_on_adsorption_eV": -0.44, "vibrations": {"about": "Harmonic and unscaled. The slab is fixed but for atoms bonded to the adsorbate (unless 6.5 or more times as heavy as their partner), so some modes are partly the slab's. The zero-point change is with all of it fixed. The adsorbed list has only modes with over 12% of their kinetic energy on the adsorbate. Modes against the surface are rough, and those under 100 cm⁻¹ aren't listed.", "free_per_cm": [549, 508, 209, 208], "adsorbed_per_cm": [556, 466, 242, 209, 120], "change_of_zero_point_energy_on_adsorption_eV": 0.02}, "structure": {"about": "In Å, from the slab's nearest atom, with z along the outward normal.", "cell_ang": [[11.325, 0.0, 0.0], [0.0, 10.247, 0.0], [0.0, 0.0, 34.0]], "adsorbate": ["Xe -0.01 -2.49 3.13", "F 0.00 -0.72 2.05", "F -0.01 -4.14 4.19"], "nearest_atoms_of_the_slab": ["Ti 0.00 0.00 0.00", "O 0.00 1.65 0.78", "O 1.91 -0.50 0.06", "O -1.91 -0.50 0.06", "O 0.00 -1.95 -0.66", "O -1.89 -3.51 0.73", "O 1.89 -3.51 0.73", "Ti 1.89 -2.33 -0.70", "Ti -1.89 -2.33 -0.70", "O 0.00 0.94 -1.56"]}}, "orbital_levels_from_the_vacuum_eV": {"about": "A thin slab's edges differ from a thick crystal's, and may be those of either face. An empty level within 1.2 eV of the vacuum is left out.", "r²SCAN+rVV10": {"clean_slab_over_the_whole_zone": {"highest_filled": -7.73, "lowest_empty": -4.96}, "free_adsorbate": {"highest_filled": -8.55, "lowest_empty": -3.85}, "clean_slab_on_the_mesh": {"highest_filled": -7.85, "lowest_empty": -4.96}, "with_the_adsorbate_on_the_mesh": {"highest_filled": -7.41, "lowest_empty": -4.68, "shares_of_those_on_the_adsorbate": [0.0, 0.94]}}, "HSE06": {"clean_slab_over_the_whole_zone": {"highest_filled": -8.46, "lowest_empty": -4.55}, "free_adsorbate": {"highest_filled": -9.5, "lowest_empty": -3.48}, "clean_slab_on_the_mesh": {"highest_filled": -8.58, "lowest_empty": -4.55}, "with_the_adsorbate_on_the_mesh": {"highest_filled": -8.13, "lowest_empty": -4.26, "shares_of_those_on_the_adsorbate": [0.0, 0.94]}}}, "runs_below": "They are those on the slab with its adsorbate, and any that ran out of memory. The references' had like inputs, and are left out with their warnings. The first steps were stopped after six on purpose, which the DFT code can call a failure.", "run_times": ["search for poses with the learned potential PET-MAD-S 1.6.0 and D3 (147 atoms): 1,476 s on 16 vCPUs (AMD EPYC).", "r²SCAN+rVV10 first steps from several poses in the DFT code, 4 runs (147 atoms): 288 to 775 s each on 8 vCPUs (AMD EPYC).", "r²SCAN+rVV10 relaxation, 4 runs (147 atoms): 61 to 295 s each on 8 vCPUs (AMD EPYC).", "relaxations with a learned potential, and not DFT (147 atoms): 19 s on one shared H100.", "r²SCAN+rVV10 forces at displaced structures, for vibrations, in the DFT code (147 atoms): 1,166 s on 8 vCPUs (AMD EPYC).", "r²SCAN+rVV10 single point, 2 runs (147 atoms): 498 to 673 s each on 8 vCPUs (AMD EPYC).", "run in the DFT code that needed more memory: 287 s on 8 vCPUs (AMD EPYC).", "r²SCAN+rVV10 single point (147 atoms): 139 s on 16 vCPUs (AMD EPYC).", "rev-vdW-DF2 and RPBE single points, 2 runs (147 atoms): 69 to 88 s each on 8 vCPUs (AMD EPYC).", "HSE06 single point, 2 runs (147 atoms): 16 to 22 s each on one H200.", "ωB97M-V single point, 2 runs (147 atoms): 30 s each on one H200."]}